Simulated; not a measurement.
{"formula": "BaSr2MoN4", "space_group": "Pmn2_1", "property": "Bader charges", "method": {"name": "r²SCAN, with Bader's analysis of the density", "program": "our DFT code", "known_error": "In our tests on over 100 crystals, our DFT code's and VASP's mean charges of an element differed by 0.01 e in the median, and by about 0.3 e at most, in perchlorates, where our DFT code's match a calculation with all the electrons."}, "notes": ["Sites are numbered by element in the order of the structure's list, and are given only where an element's atoms differ by 0.05 e or more.", "A Bader charge is not an oxidation state: in a salt it's usually smaller, and in an alloy it also counts how the atoms share the space.", "Our own script averages the atoms' charges, and gives any maximum of the density on a bond between two like atoms of a non-metal or metalloid to those atoms.", "The remaining notes are on the crystal's structure and ground state.", "The gap in r²SCAN is typically 20 to 30% too narrow, by our tests."], "structure": {"cell": {"a": 8.164, "b": 6.76, "c": 5.87}, "sites": [["Ba", "2a", 0, 0.1466, 0], ["Sr", "4b", 0.2439, 0.3244, 0.4931], ["Mo", "2a", 0, 0.8122, 0.4666], ["N", "2a", 0, 0.0862, 0.5237], ["N", "2a", 0, 0.7944, 0.1519], ["N", "4b", 0.1937, 0.6887, 0.5668]], "relaxed_in": "r²SCAN", "starting_structure": "a calculated one from the Alexandria database"}, "values": {"mean_charges_e": {"Ba": 1.4, "Sr": 1.48, "Mo": 2.16, "N": -1.63}, "charges_of_unlike_sites_e": {"N1": -1.64, "N2": -1.58, "N3": -1.65}, "mean_basin_volumes_Å3": {"Ba": 28.1, "Sr": 19.6, "Mo": 12.7, "N": 20.5}}, "ground_state": {"method": "r²SCAN", "program": "our DFT code", "energy_above_hull_meV_per_atom": 80, "magnetic_order": "none"}, "run_times": {"this_property": ["Our DFT code, r²SCAN single point with Bader charges (16 atoms, 120 k-points): 41 s on 4 vCPUs (AMD EPYC)."]}}